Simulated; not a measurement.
{"formula": "CrOF3", "space_group": "P4_1", "property": "band gap and magnetic moments under pressure", "method": {"name": "r²SCAN+U (U = 1 eV on Cr), from cells of slightly less and more volume with the shape and atoms relaxed, at 0 K", "program": "dft", "known_error": "In our tests of r²SCAN on nine mostly stiff crystals without moments, the gap's dE/d ln V was on average 1.0 eV from the measured one and its dE/dP 7 meV per GPa, though a soft crystal's error per GPa can be many times that, and those tests say nothing of a magnet's slopes."}, "notes": ["The remaining notes are on the crystal's structure and ground state.", "In our tests on five chlorides and bromides, the gap in r²SCAN with a U was up to 1.5 eV too narrow. We have tested no fluoride, whose gap may be several eV too narrow.", "r²SCAN+U can choose the wrong magnetic order, or give one to a crystal that really has none."], "caution": "Some of these results are doubtful; see the notes after them.", "structure": {"cell": {"a": 5.152, "c": 8.871}, "sites": [["Cr", "4a", 0.0713, 0.3883, 0], ["O", "4a", 0.1827, 0.5792, 0.4143], ["F", "4a", 0.0651, 0.8183, 0.6621], ["F", "4a", 0.0771, 0.6489, 0.1241], ["F", "4a", 0.2944, 0.5554, 0.8768]], "relaxed_in": "r²SCAN+U (U = 1 eV on Cr)", "starting_structure": "a calculated one from the Materials Project"}, "values": {"gap_slope_with_pressure_meV_per_GPa": -4.8, "gap_slope_with_log_volume_eV": 0.18, "least_direct_gap_slope_with_log_volume_eV": 0.48, "log_moment_slope_with_log_volume": -0.15, "hydrostatic_bulk_modulus_GPa": 36.7}, "ground_state": {"method": "r²SCAN+U", "program": "dft", "energy_above_hull_meV_per_atom": 165, "band_gap_eV": 2.05, "magnetic_order": "ferromagnetic"}, "notes_on_the_results": {"notes": ["With 2% less and more volume (steps of 0.02 in ln V), and the shape and atoms relaxed, in the same magnetic order, the pressure changes by +0.80 and −0.66 GPa, which is a bulk modulus of 36.7 GPa. Each 1% of volume changes a by 0.36% and c by 0.27%.", "The r²SCAN+U gap changes by −3 meV when squeezed and by +4 meV when stretched, so dE/d ln V is 0.18 eV and dE/dP is −4.8 meV per GPa.", "The least direct gap changes by −9 meV when squeezed and by +10 meV when stretched, so its dE/d ln V is 0.48 eV and its dE/dP is −13.0 meV per GPa.", "The integral of the spin density's size, which is 0.35 μB per atom, changes by +0.24% when squeezed and by −0.37% when stretched, so d ln m/d ln V is −0.15. The net moment doesn't change.", "In this method a strain lowers the structure's energy, so it is mechanically unstable, and these results are for it with its symmetry kept.", "A slope of under 1 eV in the volume is within the method's error, so even its sign is unsure."]}, "run_times": {"this_property": ["r²SCAN+U relaxation in a fixed cell, 5 runs (20 atoms, 150 k-points, spin-polarised): from 21 s (2 steps) to 49 s (5 steps) on 16 vCPUs (AMD EPYC), summing to 3.1 min.", "r²SCAN+U single point with band energies, 3 runs (20 atoms, 150 k-points, spin-polarised): from 18 s (bands at 28 k-points) to 22 s (bands at 35 k-points) on 16 vCPUs (AMD EPYC), summing to 60 s.", "Together these used 66 vCPU-minutes."]}}